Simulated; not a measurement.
{"property": "formation energy and charge levels of a defect in a 2D semiconductor or insulator", "host": "monolayer WSe₂ (2H)", "formula": "WSe2", "defect": "Re on a site of W beside N on a site of Se", "symbol": "Re_W–N_Se", "series": ["Atoms on a site of W, beside N on a site of Se, in monolayer WSe₂, with what is put in changing", "Monolayers with Re on the site of a cation beside N on the site of an anion, with the host changing"], "method": "Plane-wave PAW DFT in our DFT code, on a free-standing monolayer that repeats only in its plane, with no symmetry and no vibrations. r²SCAN+rVV10 made 63 rough relaxations in a cell of 48 sites at one k-point, from different sites, remade bonds, random moves and net spins, and from the lowest neutral shapes among 120 relaxations in a learned potential. The search had no starts from the learned potential PET-MAD. In 3,051 other cases its starts gave a neutral form over 0.1 eV (4% of a typical gap) below the other first starts' in 1.0%, and such a form of another defect in 2.4%. That test covered only neutral states. r²SCAN+rVV10 relaxed the lowest few at each charge in the main cell of 108 sites at Γ, and HSE06, which has no dispersion here, relaxed the lowest few of those, and each charge's shape at the next. r²SCAN+rVV10 also tried HSE06's lowest. rev-vdW-DF2 relaxed only r²SCAN+rVV10's lowest, or failing that HSE06's. Each of these three functionals has its own lattice, which is held. Forces were brought under 0.025 eV/Å. The charges from −2 to +2 were tried. The screened hybrid is a single point on HSE06's structure. It is r²SCAN with a share of exact exchange that follows the sheet's calculated screening, from 6% at short range to 100% at long range. Spin–orbit coupling is only in the values that name it, which are single points with any moment along the normal. Each listed charge's lowest state in the main cell was tested by our DFT code's search for lower electronic states. A charged cell is corrected to a lone defect by our own form of the dielectric-slab correction (after Komsa and others, Phys. Rev. X 4, 031044), with r²SCAN+rVV10's static polarisabilities and the far atoms' potentials.", "lab_check_and_known_error": "This kind missed its lab check for levels, sites and ionisation energies, and passed it for the type of doping. The levels were measured by tunnelling in Mo and W dichalcogenides on substrates, while these sheets are free, and are themselves uncertain by 0.1 to 0.35 eV. With spin–orbit shifts added, HSE06's one-electron levels missed 21 measured depths by 0.30 eV on average (14% of the gap, against a mark of 10%), mostly by being shallower, and ordered 87% of clearly different pairs rightly. Its charge transition levels missed 12 by 0.29 eV (15%), the screened hybrid's by 0.27 (14%), and both ordered only 55% rightly. HSE06 had the measured type of doping in 24 of 26 cases, and the site, shape or spin in 10 of 14, some of them measured on thicker crystals, and two hosts' ionisation energies missed by 3% on average. Before doubtful measurements were set aside those were 25 of 29, 10 of 15 and, for three hosts, 6%. No formation energy was checked against a measurement. In r²SCAN+rVV10, and mostly in Mo and W dichalcogenides, a cell about twice as large moved formation energies and levels by 0.02 eV on average (under 1% of the mean energy or gap), though a shallow carrier's can move by 0.2. In that functional VASP repeated 49 formation energies to 0.02 eV on average (0.7% of their mean size), and 99 levels to under 0.01 eV (0.3% of the gap). In 59 cases from across this kind, a search with three times the starts found an HSE06 state that was over 0.1 eV lower (4% of a typical gap) at 10 of 195 charges, by up to 0.85 eV, though at none in a Mo or W dichalcogenide.", "definitions": "A defect counts as named while its guests stay near their sites and no other atom leaves its own by most of a bond. Other defects of the same atoms, such as swaps, weren't searched in full. Charge transition levels are thermodynamic, between the lowest shapes and spins found at each charge, and include the weakly screened energy of charging a sheet in vacuum. Of the band gaps, only the screened hybrid's and G₀W₀'s have that energy too, so a level just beyond another method's edge (a negative depth) can be inside a free sheet's gap. The screened hybrid's depths can be a few tenths of an eV too large, as its gap is mostly wider than G₀W₀'s and lacks spin–orbit coupling. A substrate or a dielectric would narrow the gap, and make donors and acceptors shallower. A carrier spreads over the cell if its mean weight on the outer half of the atoms is over 60% of that on all. A charge that is only such a carrier isn't counted, and a method that doesn't hold a charge has no value for its levels. A defect that is positive at mid-gap acts as a donor, and one that is negative as an acceptor, while a neutral one may still be a deep trap. There two charges are given where a level lies within 0.1 eV, and a neutral defect's spread carrier counts as given up. The screening length is 2π times the in-plane polarisability. One-electron levels are Kohn–Sham eigenvalues above that method's valence band, aligned by the far atoms with no charge correction. They're among the ten bands on either side of the last filled one, less those that spread over the cell. Without spin or spin–orbit coupling each holds two electrons. HSE06's solid reservoirs have r²SCAN+rVV10's cells, which are scaled to its own minimum unless they hold layers, chains or molecules. In a limit that is rich in one of the host's elements, the monolayer sets the other's, and no further compound is considered. A method in which the monolayer is unstable against its elements has no such limits. Heights count from the bent sheet, and nearest atoms are in Å from the defect's middle, with z along the normal. Moments are Hirshfeld's. A small v is a vacancy.", "notes": ["HSE06 suits metals poorly, so its formation energies that rest on metallic Re are less sure, though the levels don't rest on that. In HSE06, r²SCAN+rVV10 and rev-vdW-DF2 that metal has a cohesion of about 6.8, 8.0 and 8.1 eV an atom.", "In HSE06 the level to the charge +2 lies well inside the valence band, and isn't listed.", "In HSE06 the level to the charge -2 lies well inside the conduction band, and isn't listed.", "In HSE06 the charge -1 is stable over less than 0.15 eV, which is within the method's error."], "host_values": {"lattice_constants_Å": {"HSE06": [3.287], "r²SCAN+rVV10": [3.299], "rev-vdW-DF2": [3.304]}, "bonds_in_HSE06_Å": {"W–Se": [2.52]}, "band_gap_eV": {"HSE06": 2.08, "screened hybrid": 2.58, "r²SCAN+rVV10": 1.7, "rev-vdW-DF2": 1.6, "r²SCAN+rVV10 with spin–orbit coupling": 1.41, "G₀W₀ from r²SCAN, on HSE06's structure": 2.35}, "valence_band_from_the_vacuum_eV": {"HSE06": -5.47, "screened hybrid": -5.77, "r²SCAN+rVV10": -5.34, "rev-vdW-DF2": -5.31, "r²SCAN+rVV10 with spin–orbit coupling": -5.09}, "static_screening_length_in_r²SCAN+rVV10_Å": 44.1, "formation_energy_eV_per_formula_unit": {"HSE06": -1.94, "r²SCAN+rVV10": -1.62, "rev-vdW-DF2": -1.48}}, "formation_energy_when_neutral_eV": {"from hcp Re, N₂ gas, bcc W and solid Se (P3_121)": {"HSE06": 1.97, "r²SCAN+rVV10": 1.63, "rev-vdW-DF2": 1.5}, "on the two limits": "They are lower bounds, since a guest's own compounds with the host's elements may form first, which can raise them by several eV.", "W-rich, with Re from hcp Re and N from N₂ gas": {"HSE06": 1.0, "r²SCAN+rVV10": 0.82, "rev-vdW-DF2": 0.76}, "Se-rich, with Re from hcp Re and N from N₂ gas": {"HSE06": 0.02, "r²SCAN+rVV10": 0.01, "rev-vdW-DF2": 0.02}}, "energy_to_part_it_into_its_two_neutral_defects_eV": {"HSE06": 1.13, "r²SCAN+rVV10": 1.08, "rev-vdW-DF2": 1.1}, "charge_with_the_Fermi_level_at_mid_gap": {"HSE06": "0", "screened hybrid": "0", "r²SCAN+rVV10": "0", "rev-vdW-DF2": "0"}, "charges_stable_within_the_gap": {"HSE06": [0, -1], "screened hybrid": [1, 0, -1]}, "charge_transition_levels": [{"transition": "(+1/0)", "from_the_vacuum_eV": {"HSE06": -5.51, "screened hybrid": -5.53, "r²SCAN+rVV10": -5.5, "rev-vdW-DF2": -5.54, "r²SCAN+rVV10 with spin–orbit coupling": -5.47}, "above_the_valence_band_eV": {"HSE06": -0.04, "screened hybrid": 0.24, "r²SCAN+rVV10": -0.15, "rev-vdW-DF2": -0.22, "r²SCAN+rVV10 with spin–orbit coupling": -0.38}, "below_the_conduction_band_eV": {"HSE06": 2.11, "screened hybrid": 2.34, "r²SCAN+rVV10": 1.86, "rev-vdW-DF2": 1.82, "r²SCAN+rVV10 with spin–orbit coupling": 1.79}}, {"transition": "(0/-1)", "from_the_vacuum_eV": {"HSE06": -3.52, "screened hybrid": -3.54, "r²SCAN+rVV10": -3.58, "rev-vdW-DF2": -3.6, "r²SCAN+rVV10 with spin–orbit coupling": -3.6}, "above_the_valence_band_eV": {"HSE06": 1.96, "screened hybrid": 2.23, "r²SCAN+rVV10": 1.76, "rev-vdW-DF2": 1.71, "r²SCAN+rVV10 with spin–orbit coupling": 1.49}, "below_the_conduction_band_eV": {"HSE06": 0.12, "screened hybrid": 0.35, "r²SCAN+rVV10": -0.06, "rev-vdW-DF2": -0.12, "r²SCAN+rVV10 with spin–orbit coupling": -0.08}}], "agreement_of_the_methods": "HSE06, r²SCAN+rVV10 and rev-vdW-DF2 agree on the sign of the formation energy from the elements, and span 0.47 eV, or 24% of the largest. HSE06, screened hybrid, r²SCAN+rVV10 and rev-vdW-DF2 agree on its charge at mid-gap. From the vacuum, the 4 functionals' (+1/0) levels span 0.04 eV, or 2% of HSE06's gap. From the vacuum, the 4 functionals' (0/-1) levels span 0.08 eV, or 4% of HSE06's gap.", "states": [{"charge": 1, "method": "HSE06", "net_spin_μB": 1, "structure": "One Re lies 0.07 Å along the normal and 0.13 Å sideways from a site of W, with 1 N at 2.02 Å, 5 Se at 2.50 (×2) and 2.53 (×3) Å and 6 W at 3.05 (×2), 3.29 (×2) and 3.37 (×2) Å. One N lies 0.78 Å inwards from a site of Se, with 2 W at 1.98 Å and 1 Re at 2.02 Å. The two sites are 2.52 Å apart. The Re and the N are 2.02 Å apart.", "largest_moments_μB": ["N 0.28", "W 0.10", "W 0.09", "W 0.08", "W 0.08"], "Bader_charges_e": ["Re +0.89", "N -1.22"], "one_electron_levels_in_the_gap_eV": {"HSE06": ["1.78: up, empty, 64% on W, 19% on Se, 16% on Re", "0.50: down, empty, 45% on W, 33% on Se, 19% on N", "1.83: down, empty, 65% on W, 19% on Se, 15% on Re"], "r²SCAN+rVV10 with spin–orbit coupling": ["1.14: empty", "1.18: empty", "1.38 (×2): empty"]}, "charge_correction_eV": 0.73, "nearest_atoms": ["Re 0.00 -0.89 -0.14", "N 0.00 0.89 0.81", "W 1.53 1.75 -0.10", "W -1.53 1.75 -0.11", "Se 1.58 -1.87 1.57", "Se -1.58 -1.87 1.57", "Se 1.63 -1.96 -1.71", "Se -1.63 -1.96 -1.71", "Se 0.00 0.86 -1.95", "Se -1.61 3.65 1.60", "Se 1.61 3.65 1.60", "Se -3.22 0.88 1.59", "Se 3.22 0.88 1.59", "W 1.63 -3.84 -0.03", "W -1.63 -3.84 -0.03", "W 3.28 -1.02 -0.05", "W -3.28 -1.02 -0.05", "W 0.00 4.67 -0.04"]}, {"charge": 0, "method": "HSE06", "net_spin_μB": 0, "structure": "One Re lies 0.07 Å along the normal and 0.14 Å sideways from a site of W, with 1 N at 2.02 Å, 5 Se at 2.50 (×3) and 2.52 (×2) Å and 6 W at 3.02 (×2), 3.28 (×2) and 3.38 (×2) Å. One N lies 0.72 Å inwards from a site of Se, with 2 W at 2.00 Å and 1 Re at 2.02 Å. The two sites are 2.52 Å apart. The Re and the N are 2.01 Å apart.", "Bader_charges_e": ["Re +0.91", "N -1.26"], "one_electron_levels_in_the_gap_eV": {"HSE06": ["0.10: filled, 48% on W, 32% on Se, 17% on N", "1.90: empty, 66% on W, 19% on Se, 14% on Re"], "r²SCAN+rVV10 with spin–orbit coupling": ["1.24 (×2): empty"]}, "nearest_atoms": ["Re 0.00 -0.87 -0.14", "N 0.00 0.87 0.87", "W -1.51 1.74 -0.11", "W 1.51 1.74 -0.11", "Se 1.57 -1.87 1.57", "Se -1.57 -1.87 1.57", "Se 1.62 -1.95 -1.71", "Se -1.62 -1.95 -1.71", "Se 0.00 0.86 -1.95", "Se -1.61 3.63 1.59", "Se 1.61 3.63 1.59", "Se 3.20 0.89 1.60", "Se -3.19 0.89 1.60", "W 1.63 -3.84 -0.03", "W -1.63 -3.84 -0.03", "W 3.28 -1.01 -0.05", "W -3.28 -1.01 -0.05", "W 0.00 4.65 -0.05"]}, {"charge": -1, "method": "HSE06", "net_spin_μB": 1, "structure": "One Re lies 0.08 Å along the normal and 0.27 Å sideways from a site of W, with 1 N at 2.01 Å, 5 Se at 2.48, 2.52 (×2) and 2.54 (×2) Å and 6 W at 2.96 (×2), 3.27 (×2) and 3.57 (×2) Å. One N lies 0.70 Å inwards and 0.09 Å sideways from a site of Se, with 2 W at 1.99 Å and 1 Re at 2.01 Å. The two sites are 2.52 Å apart. The Re and the N are 2.01 Å apart.", "largest_moments_μB": ["Re 0.57", "W 0.11", "W 0.11"], "Bader_charges_e": ["Re +0.93", "N -1.26"], "one_electron_levels_in_the_gap_eV": {"HSE06": ["0.14: up, filled, 50% on W, 32% on Se, 15% on N", "1.18: up, filled, 44% on W, 26% on Re, 25% on Se, 5% on N", "0.28: down, filled, 50% on W, 32% on Se, 13% on N, 5% on Re"], "r²SCAN+rVV10 with spin–orbit coupling": ["0.08: filled", "1.02: filled"]}, "charge_correction_eV": 0.75, "nearest_atoms": ["Re 0.00 -0.86 -0.16", "N 0.00 0.86 0.88", "W -1.51 1.69 -0.12", "W 1.51 1.69 -0.13", "Se 1.52 -2.00 1.52", "Se -1.52 -2.00 1.52", "Se 0.00 0.83 -1.98", "Se 1.59 -2.10 -1.69", "Se -1.59 -2.10 -1.69", "Se -3.17 0.79 1.58", "Se 3.17 0.79 1.58", "Se -1.61 3.56 1.59", "Se 1.61 3.56 1.59", "W 3.26 -1.12 -0.06", "W -3.26 -1.12 -0.06", "W -1.62 -4.04 -0.03", "W 1.62 -4.04 -0.03", "W 0.00 4.57 -0.06"]}], "run_times": ["r²SCAN+rVV10 single point in our DFT code (48 atoms): 18 s on 4 vCPUs (AMD EPYC).", "r²SCAN+rVV10 rough relaxations of the search, up to eight in turn, in our DFT code, 15 runs (48 atoms): 55 to 3,177 s each on 4 vCPUs (AMD EPYC, AMD EPYC 9755).", "relaxations with a learned potential, and not DFT (48 atoms): 6 s on one shared H100.", "r²SCAN+rVV10 single point in our DFT code, 7 runs (108 atoms): 47 to 262 s each on 16 vCPUs (AMD EPYC, AMD EPYC 9755, Intel Xeon Platinum 8488C).", "r²SCAN+rVV10 relaxation in our DFT code, 7 runs (108 atoms): 147 to 592 s each on 16 vCPUs (AMD EPYC 9755, Intel Xeon 6975P-C).", "HSE06 single point in our DFT code (108 atoms): 17 s on one H200.", "HSE06 relaxation in our DFT code, 7 runs (108 atoms): 15 to 36 s each on one H100.", "HSE06 search for a lower electronic state in our DFT code, 5 runs (108 atoms): 53 to 114 s each on one H100.", "r²SCAN+rVV10 search for a lower electronic state in our DFT code, 5 runs (108 atoms): 448 to 1,376 s each on 16 vCPUs (AMD EPYC 9755, Intel Xeon 6975P-C).", "screened hybrid single point in our DFT code (108 atoms): 36 s on one H200.", "screened hybrid single point with a search for a lower electronic state in our DFT code, 5 runs (108 atoms): 56 to 149 s each on one H100.", "rev-vdW-DF2 single point in our DFT code (108 atoms): 42 s on 16 vCPUs (AMD EPYC).", "rev-vdW-DF2 relaxation with a search for a lower electronic state in our DFT code, 5 runs (108 atoms): 180 to 486 s each on 16 vCPUs (AMD EPYC 9755).", "r²SCAN+rVV10 spin–orbit single point in our DFT code (108 atoms): 15 s on one H200.", "r²SCAN+rVV10 spin–orbit single point with a search for a lower electronic state in our DFT code, 5 runs (108 atoms): 24 to 52 s each on one H100."]}